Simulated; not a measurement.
{"title": "Selective deposition: the packing of a layer of BuSH [butanethiol] on amorphous HfO₂ with 6.7 F per nm²", "series": [{"series": "Selective deposition: a layer of BuSH [butanethiol] on each surface", "what_changes": "the surface"}, {"series": "Selective deposition: a layer of each inhibitor on amorphous HfO₂ with 6.7 F per nm²", "what_changes": "the inhibitor"}], "layer": "a layer of C₄H₉S from BuSH, held by S–Hf bonds, in place of some of the face's F", "equation": "BuSH + F* → C₄H₉S* + HF", "notation": "A star marks what is bound to the surface.", "method": {"slab": "The slab was cut from a glass that the learned potential PET-MAD-S 1.6 quenched from the melt, and that r²SCAN+rVV10 relaxed to zero stress. Its lower part is held, and carries three split water molecules. That potential placed the water, and annealed the slab, and r²SCAN+rVV10 then chose among several forms. The top's F atoms took the places of the hydroxyls from four split water molecules. For this record DFT relaxed all but the 49 held atoms of the slab's 97 (Hf₂₈H₆O₅₅F₈), in a periodic cell of 11.05 by 10.82 Å at 92° (1.19 nm²) that is 32.5 Å high.", "dft": "Plane-wave PAW DFT, with a cutoff of 570 eV (around which the plane waves fade out), the Γ point alone, Gaussian smearing of 0.01 eV and a dipole correction. Each gas is one molecule in a box, at the same cutoff. Structures were converged on r²SCAN+rVV10's own forces, nearly always to 0.04 eV/Å, and to 0.1 unless a doubt says otherwise, by our optimiser, in which a learned potential only chooses the next point. Each energy is then a single point with a search for lower electronic states, magnetic ones included. The values in HSE06-D3(BJ), optB88-vdW, rev-vdW-DF2 and ωB97M-V are such single points on r²SCAN+rVV10's structures, and not those methods' own minima or saddles.", "form": "Its form is the product of a first reaction on the clean face: condensation of its S–H with the face's F. Our rule on r²SCAN+rVV10's rates picked it as the likeliest to last, of the forms that were calculated.", "search": "Molecules were added one at a time, from 477 starts in all, which the potential PET-MAD (PET-MAD-S 1.6, learned from r²SCAN without spin), with D3(BJ) added, relaxed and ranked. In that search each took the lowest site that was left, and the earlier ones kept theirs, though DFT may have preferred other sites at each coverage. The best were also annealed from 450 K with a second learned potential. At each listed coverage DFT took a few steps from the best few of each search, and relaxed the lowest. A lower packing may exist."}, "known_errors": ["This method's transition states missed our check against measurements: r²SCAN+rVV10 put 18 of 19, mostly of small molecules on silicon and metals, lower against the gas than experiments do, and was off by 0.38 eV on average (76% of their mean size, or 3.7 decades in a rate at 250 °C), and rev-vdW-DF2 by 0.30 eV (59%). A second check judged r²SCAN+rVV10's mean errors by pass marks that we fixed beforehand. Its measurements are mostly of small molecules, and its desorptions mostly of weakly bound ones, near 200 K. The 55 free-energy barriers to desorption from metals were 22% off, mostly too high, which passes, but is no better than guessing one value for all (rev-vdW-DF2 was 30% off, mostly too low, and misses). Without Au and Ag r²SCAN+rVV10's error is 32%, which would miss. The 31 on bare oxides and graphite were 18% off, which passes (rev-vdW-DF2 was 29% off, and misses). The 20 prefactors of desorption were 1.5 decades off, mostly too high, which only just passes, but is no better than guessing one value for all. The 16 free-energy barriers to a first reaction on metals were 26% off, mostly too low, which misses (rev-vdW-DF2 was 26% off, mostly too low, and misses). The 14 free-energy barriers to a layer's decomposition on metals were 51% off, mostly too high, which misses, and is no better than guessing one value for all (rev-vdW-DF2 was 50% off, and misses). The worst was four times too high, in a perfect layer that left its fragments no free site, and 3 more layers gave no value. The 10 chances that a precursor reacts at a collision were 4.2 decades off, too high in 8, which misses, and is no better than guessing one value for all (rev-vdW-DF2 was 4.0 decades off, too high in 8, and misses). About half of those references are our estimates from the dose that saturates a face, whereas the calculation is for its best site. The 12 chances that H₂ or CH₄ reacts at a collision with a metal were 1.6 decades off, too high in 12, which passes (rev-vdW-DF2 was 1.0 decades off, too high in 10, and passes). The 43 full layers' densities were 27% off, which misses. On metals the outcome was right for 42 of 43 molecules that react on heating, and 18 of 27 that leave whole, which misses. Another 5 of its slowest cases hadn't ended. No rate was checked for a precursor of Mo, Ru or Hf, on a native oxide, or for any precursor on a layer.", "Of 30 random early layers that were searched again, twice as hard and from another seed, 28 (nine on conductors) were compared in r²SCAN+rVV10, as the other two had since been given another form. The full layer's count changed in 10 (36%), by one molecule in seven and by two in three, so its density is rough. At the same coverage the mean energy of adding moved by 0.05 eV on average (4% of its mean size), either way. The first molecule's moved by over 0.1 eV in five, and by 0.69 eV (32%) at most.", "This is one patch of 1.2 nm² of one glass, whose sites differ from each other and from other patches'.", "Every molecule takes one form, that of the first on the clean face, and counts only if it lies about as close to the face as that. Later reactions, such as further bonds to the face or cross-links, are left out, as are the barriers to adding each molecule. The cell holds a whole number of molecules, so the density comes in steps of 0.84 per nm². A real layer has disorder and gaps that so small a cell can't show.", "Energies are electronic ones, extrapolated to no smearing, with no zero-point, thermal or entropy terms and no spin–orbit coupling. They hold for this slab and coverage, and the slab's size wasn't varied for this case.", "These are calculated steps on ideal slabs, and no forecast of whether or where a film grows, even where the methods agree. A rule that we built on such steps called 22 of 50 published cases of selective deposition rightly (44%), where always saying “no selectivity” gets 25.", "The fluorinated HfO₂ slab isn't in its lowest form. The values here count from the slab as it was prepared, unless they say otherwise."], "doubts": ["Some of these results are doubtful; see the notes after them."], "coverages": {"about": "An energy of adding is the equation's, for each molecule that was added since the row before, and is negative where that is favourable. Heights are those of each molecule's top atom above the clean face's four highest heavy atoms. The hidden share and the widest opening (a circle's diameter) are of the molecules' van der Waals spheres, seen from straight above. The spacing is the mean distance to the nearest molecule's foot. Charges are Bader's, for each molecule's largest fragment. All but the energies are r²SCAN+rVV10's.", "in_order": [{"molecules": 0, "per_nm2": 0.0, "dipole_e_Å": -0.4, "levels_from_the_vacuum_eV": {"highest_filled": -7.09, "lowest_empty": -2.74}}, {"molecules": 1, "per_nm2": 0.8, "energy_of_adding_eV": {"r²SCAN+rVV10": 0.01, "rev-vdW-DF2": 0.11, "optB88-vdW": -0.01, "HSE06-D3(BJ)": -0.28, "ωB97M-V": 0.0}, "bonds_to_the_face": {"S–Hf": {"for_each_molecule": 2.0, "mean_Å": 2.66}}, "heights_Å": [2.8], "spacing_Å": 10.8, "hidden_share": 0.28, "widest_opening_Å": 7.9, "charge_e": -0.57, "dipole_e_Å": -0.16, "levels_from_the_vacuum_eV": {"highest_filled": -6.76, "lowest_empty": -2.4}}, {"molecules": 2, "per_nm2": 1.7, "bonds_to_the_face": {"S–Hf": {"for_each_molecule": 2.0, "mean_Å": 2.66}}, "heights_Å": [3.3, 4.6], "spacing_Å": 3.4, "hidden_share": 0.47, "widest_opening_Å": 6.2, "charge_e": -0.56, "dipole_e_Å": -0.06, "levels_from_the_vacuum_eV": {"highest_filled": -6.34, "lowest_empty": -2.24}}, {"molecules": 3, "per_nm2": 2.5, "bonds_to_the_face": {"S–Hf": {"for_each_molecule": 2.0, "mean_Å": 2.64}}, "heights_Å": [2.8, 3.3, 4.8], "spacing_Å": 4.1, "hidden_share": 0.73, "widest_opening_Å": 3.5, "charge_e": -0.57, "dipole_e_Å": 0.05, "levels_from_the_vacuum_eV": {"highest_filled": -6.2, "lowest_empty": -2.07}}, {"molecules": 4, "per_nm2": 3.3, "bonds_to_the_face": {"S–Hf": {"for_each_molecule": 1.8, "mean_Å": 2.62}}, "heights_Å": [2.4, 3.3, 4.9, 5.8], "spacing_Å": 3.5, "hidden_share": 0.88, "widest_opening_Å": 2.2, "charge_e": -0.57, "dipole_e_Å": 0.15, "levels_from_the_vacuum_eV": {"highest_filled": -5.58, "lowest_empty": -1.98}}, {"molecules": 5, "per_nm2": 4.2, "is": "the full layer", "bonds_to_the_face": {"S–Hf": {"for_each_molecule": 1.8, "mean_Å": 2.61}}, "heights_Å": [2.3, 3.2, 5.0, 5.8, 5.8], "spacing_Å": 3.1, "hidden_share": 0.96, "widest_opening_Å": 1.1, "charge_e": -0.57, "dipole_e_Å": 0.23, "levels_from_the_vacuum_eV": {"highest_filled": -5.3, "lowest_empty": -2.08}}, {"molecules": 6, "per_nm2": 5.0, "is": "one more than the full layer", "bonds_to_the_face": {"S–Hf": {"for_each_molecule": 2.0, "mean_Å": 2.66}}, "heights_Å": [3.0, 4.6, 5.1, 5.8, 5.8, 6.6], "spacing_Å": 2.9, "hidden_share": 0.98, "widest_opening_Å": 0.8, "charge_e": -0.58, "dipole_e_Å": 0.23, "levels_from_the_vacuum_eV": {"highest_filled": -4.79, "lowest_empty": -2.04}}]}, "full_layer": {"criterion": "By our own criterion the layer is full once further molecules would each gain over 0.8 eV less than the first, on average. That includes 0.3 eV, as its first molecule lies deeper than in the separate calculation on the clean face. The rest is the least limit that we use.", "molecules": 5, "per_nm2": 4.2, "count_by_each_method_among_the_listed_coverages": {"r²SCAN+rVV10": 5, "rev-vdW-DF2": 5, "optB88-vdW": 5, "HSE06-D3(BJ)": 5, "ωB97M-V": 5}}, "values": [{"quantity": "the energy of adding the first molecule", "eV": {"r²SCAN+rVV10": 0.01, "rev-vdW-DF2": 0.11, "optB88-vdW": -0.01, "HSE06-D3(BJ)": -0.28, "ωB97M-V": 0.0}, "agreement": "The slab's 5 methods with dispersion disagree on the sign, and span 0.39 eV."}, {"quantity": "the mean energy of adding a molecule, up to the full layer", "eV": {"r²SCAN+rVV10": 0.39, "rev-vdW-DF2": 0.38, "optB88-vdW": 0.26, "HSE06-D3(BJ)": 0.07, "ωB97M-V": 0.3}, "agreement": "The slab's 5 methods with dispersion agree on the sign, and span 0.32 eV, or 82% of r²SCAN+rVV10's value."}], "structure": {"about": "The full layer as r²SCAN+rVV10 relaxed it, in Å, without the hydrogens on carbon. The vacuum lies along +z.", "cell_in_the_plane": [[11.05, 0.0], [-0.3, 10.82]], "molecules": ["C 5.45 -2.31 21.75; C 5.98 -2.42 20.32; C 6.08 -1.06 19.63; C 6.53 -1.20 18.19; S 6.76 0.45 17.41", "C 10.35 2.48 17.62; C 10.32 3.45 18.80; C 9.47 4.69 18.52; C 8.06 4.34 18.08; S 7.09 5.85 17.74", "C 7.93 2.77 22.22; C 6.82 2.38 21.25; C 5.89 3.54 20.92; C 4.88 3.18 19.84; S 3.91 4.64 19.32", "C 0.73 7.41 22.56; C 0.54 6.89 21.14; C 1.73 7.25 20.25; C 1.54 6.72 18.84; S 2.93 7.25 17.76", "C -1.58 9.96 19.58; C -0.17 10.53 19.71; C 0.66 10.28 18.45; C 1.99 11.00 18.52; S 3.14 10.55 17.17"], "atoms_of_the_face_that_they_are_bonded_to": "Hf 4.57 5.39 17.05; Hf 2.20 10.07 14.76; Hf 7.49 6.63 15.29; Hf 7.87 0.24 15.15; Hf 4.67 1.67 15.94; Hf 1.92 6.82 15.39"}, "notes_on_the_results": {"doubts": ["By r²SCAN+rVV10 this form wouldn't be taken up in 100 s at 100 Pa and then stay for a second, between 100 and 300 °C, so the layer may not form.", "At 200 °C, with the inhibitor at 100 Pa and what it gives off at 0.1 Pa, this layer's free energy is about 2.4 eV a cell above that of the clean face, by r²SCAN+rVV10 and a lone molecule's thermal terms. So it would fill only with more of the inhibitor, or less of that gas.", "Its first molecule's energy is +0.01 eV in r²SCAN+rVV10, where the separate calculation of its reactions on the clean face gave +0.52, at another site or in another pose or cell."]}, "run_times": ["search for a layer's packing with the learned potential PET-MAD and D3(BJ), 7 runs (111 to 195 atoms): 366 to 742 s each on 32 vCPUs (AMD EPYC).", "r²SCAN+rVV10 relaxation, with the learned potential PET-MAD choosing the steps, 3 runs (97 to 149 atoms): 44 to 82 s each on 16 vCPUs (AMD EPYC, Intel Xeon).", "r²SCAN+rVV10 single point, with a search for lower electronic states, 9 runs (97 to 175 atoms): 126 to 735 s each on 16 vCPUs (AMD EPYC, Intel Xeon).", "anneals by molecular dynamics, and relaxations with a learned potential, and not DFT, 6 runs (110 to 175 atoms): 134 to 169 s each on one shared H100.", "r²SCAN+rVV10 start of a relaxation, with the learned potential PET-MAD choosing the steps, 30 runs (110 to 175 atoms): 44 to 553 s each on 16 vCPUs (AMD EPYC, Intel Xeon).", "r²SCAN+rVV10 relaxation of a molecule in the DFT code, with the learned potential PET-MAD choosing the steps, 2 runs (2 to 15 atoms): 27 to 42 s each on 8 vCPUs (AMD EPYC, Intel Xeon).", "r²SCAN+rVV10 single point of a molecule in the DFT code, with a search for lower electronic states, 2 runs (2 to 15 atoms): 40 to 96 s each on 8 vCPUs (Intel Xeon).", "search for a layer's weakest molecule with the learned potential PET-MAD and D3(BJ) (167 atoms): 80 s on 16 vCPUs (Intel Xeon).", "rev-vdW-DF2 single point, with a search for lower electronic states, 8 runs (97 to 175 atoms): 76 to 298 s each on 16 vCPUs (AMD EPYC, Intel Xeon).", "optB88-vdW single point, with a search for lower electronic states, 8 runs (97 to 175 atoms): 75 to 427 s each on 16 vCPUs (AMD EPYC, Intel Xeon).", "HSE06-D3(BJ) single point, with a search for lower electronic states, 8 runs (97 to 175 atoms): 515 to 1,778 s each on 16 vCPUs (AMD EPYC, Intel Xeon).", "ωB97M-V single point, with a search for lower electronic states, 8 runs (97 to 175 atoms): 2,125 to 6,407 s each on 16 vCPUs (AMD EPYC, Intel Xeon).", "rev-vdW-DF2 single point of a molecule in the DFT code, with a search for lower electronic states, 2 runs (2 to 15 atoms): 14 to 21 s each on 8 vCPUs (AMD EPYC).", "optB88-vdW single point of a molecule in the DFT code, with a search for lower electronic states, 2 runs (2 to 15 atoms): 14 to 22 s each on 8 vCPUs (AMD EPYC).", "HSE06-D3(BJ) single point of a molecule in the DFT code, with a search for lower electronic states, 2 runs (2 to 15 atoms): 16 to 72 s each on 8 vCPUs (AMD EPYC, Intel Xeon).", "ωB97M-V single point of a molecule in the DFT code, with a search for lower electronic states, 2 runs (2 to 15 atoms): 37 to 198 s each on 8 vCPUs (AMD EPYC, Intel Xeon)."]}